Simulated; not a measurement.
{"formula": "Sr6IrAu2", "space_group": "Pnnm", "property": "plasma frequency and Fermi velocity", "method": {"name": "r²SCAN", "program": "The DFT code and BoltzTraP2 26.3.1", "known_error": "In our tests on 28 metals, its plasma frequencies missed the measured ones by 13% in the median and were mostly too high, most of all in the magnets Fe and FeSn, at 1.7 and 2.6 times the measured."}, "notes": ["BoltzTraP2 interpolated the bands from 945 irreducible k-points. The sums over the Fermi surface are at 300 K, without spin–orbit coupling. The plasma frequency is Drude's, unscreened. All electrons are taken to have one mean free path λ, which isn't calculated. Correlations that make electrons heavier are left out."], "structure": {"cell": {"a": 7.224, "b": 7.681, "c": 13.06}, "sites": [["Sr", "4g", 0.2256, 0.3176, 0], ["Sr", "8h", 0.2337, 0.8423, 0.1587], ["Ir", "2a", 0, 0, 0], ["Au", "4f", 0, 0.5, 0.1765]], "relaxed_in": "r²SCAN", "starting_structure": "a calculated one from the Alexandria database"}, "values": {"plasma_frequency_eV": 1.91, "rms_fermi_velocity_1e5_m_per_s": 3.17, "resistivity_times_mean_free_path_1e-16_ohm_m2": 46.3, "lowest_plasma_frequency_eV": 1.71, "highest_plasma_frequency_eV": 2.11, "resistivity_times_mean_free_path_along_best_axis_1e-16_ohm_m2": 39.3, "resistivity_times_mean_free_path_along_worst_axis_1e-16_ohm_m2": 51.5}, "ground_state": {"method": "r²SCAN", "program": "dft", "energy_above_hull_meV_per_atom": 36, "magnetic_order": "none"}, "notes_on_the_results": {"notes": ["The plasma frequency is 2.11 eV along c, 1.88 along b and 1.71 along a, with a root mean square of 1.91. On their own k-mesh, these sums have 0.56 states per eV and atom at the Fermi level.", "The resistivity times λ is 39.3 × 10⁻¹⁶ Ω m² along c, 50.1 along a and 51.5 along b, with a harmonic mean of 46.3."]}, "run_times": {"this_property": ["r²SCAN single point with band energies, 10 runs (18 atoms, 64 k-points): from 16 s (bands at 28 k-points) to 2.4 min (bands at 320 k-points) on 16 vCPUs (Intel Xeon), summing to 15 min.", "BoltzTraP2, band interpolation and Boltzmann transport, 5 runs (18 atoms, 8 bands): from 2 s (28 irreducible k-points) to 5 s (945 irreducible k-points) on 4 vCPUs (AMD EPYC), summing to 13 s.", "Together these used 3.9 vCPU-hours."]}}